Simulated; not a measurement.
{"formula": "MoS2", "space_group": "R3m", "property": "quasiparticle band gap", "method": {"name": "G₀W₀ from r²SCAN, without phonons or spin–orbit coupling, but for the values that name the coupling", "program": "dft", "known_error": "In our tests on nine chalcogenides, nitrides and silicides of early transition metals, G₀W₀ from r²SCAN missed the measured gap by 0.15 eV on average, and was usually too wide."}, "notes": ["For the gap with spin–orbit coupling, each band edge is moved as the coupling moves it in r²SCAN.", "The DFT code gives the quasiparticle levels, and our own scripts extrapolate them in plane waves and k-points and interpolate them onto a denser mesh of k-points.", "Coordinates of k are in the reciprocal axes of the conventional cell."], "caution": "Some of these results are doubtful; see the notes after them.", "values": {"band_gap_eV": 1.39, "gap_type": "indirect", "valence_top_at": "zone-boundary point k = (0, 0, 1.5)", "conduction_bottom_at": "near k = (0.33, 0.33, 0)", "least_direct_gap_eV": 2.1, "least_direct_gap_at": "near k = (0.33, 0.33, 0)", "numerical_error_eV": 0.07, "quasiparticle_weight_at_valence_top": 0.75, "quasiparticle_weight_at_conduction_bottom": 0.74, "gap_between_the_same_states_in_r²SCAN_eV": 1.03, "gap_between_the_same_states_with_bare_exchange_eV": 5.8, "band_gap_with_spin_orbit_eV": 1.37, "conduction_bottom_with_spin_orbit_at": "near k = (0.18, 0.18, 0)", "least_direct_gap_with_spin_orbit_eV": 2.02}, "structure": {"cell": {"a": 3.175, "c": 18.585}, "sites": [["Mo", "3a", 0, 0, 0], ["S", "3a", 0, 0, 0.2497], ["S", "3a", 0, 0, 0.417]], "relaxed_in": "r²SCAN+rVV10", "starting_structure": "a measured one from the Crystallography Open Database"}, "ground_state": {"method": "r²SCAN+rVV10", "program": "dft", "energy_above_hull_meV_per_atom": 0, "band_gap_eV": 1.02, "magnetic_order": "none"}, "notes_on_the_results": {"notes": ["G₀W₀ starts from r²SCAN without rVV10, whose gap on this structure is 1.03 eV.", "In r²SCAN+rVV10 the conduction-band bottom is at a point near k = (0.18, 0.18, 0), where G₀W₀'s band is too near its own bottom to tell which is lower.", "On 256 k-points, with the screening and the empty bands cut off at 100 eV, G₀W₀'s gap is an unconverged 1.45 eV. Extrapolating the mesh, from 128 and 256 points, changes that by 0.00 eV. Extrapolating the basis, by runs with harder PAW files and cutoffs of up to 400 eV on a coarser mesh, and by a remainder that is fitted to higher cutoffs in small cells, changes it by −0.06 eV. An edge lies between the mesh's points, where the correction is interpolated. The numerical error is about ±0.07 eV, mostly from the basis.", "Spin–orbit coupling changes r²SCAN's gap by under 0.02 eV."]}, "run_times": {"this_property": ["G₀W₀@r²SCAN quasiparticle energies with their ground state, 6 runs (3 atoms): from 3 s (16 k-points, 136 bands, 100 eV screening cutoff) to 4.7 min (256 k-points, 136 bands, 100 eV screening cutoff) on 4 vCPUs, summing to 13 min.", "r²SCAN+rVV10 single point with band energies, 2 runs (3 atoms, 196 k-points): 4 s (bands at 3 k-points) and 6 s (bands at 31 k-points) on 4 vCPUs (AMD EPYC).", "r²SCAN single point, 2 runs (3 atoms): 2 s (196 k-points) and 5 s (722 k-points) on 4 vCPUs (Intel Xeon).", "r²SCAN single point with band energies, 3 runs (3 atoms, 196 k-points): from 3 s (bands at 38 k-points) to 8 s (bands at 151 k-points) on 4 vCPUs, summing to 16 s.", "r²SCAN+SOC single point with band energies (3 atoms, 196 k-points, with a search for the band edges): 36 s on 4 vCPUs (Intel Xeon).", "Together these used 56 vCPU-minutes."]}}